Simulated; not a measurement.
{"formula": "Ti2Ta2In", "space_group": "I4/mmm", "property": "phonon-limited electrical resistivity", "method": {"name": "Harmonic phonons and their coupling to the electrons by linear response in PBEsol, with spin–orbit coupling, and then the Boltzmann equation, whose result our own script scales to the converged plasma energy", "program": "dft", "known_error": "In our tests on 16 heavy metals it gave 0.6 to 1.3 times the measured resistivities, and typically 0.85 times."}, "notes": ["The mesh of phonons stands for a supercell 14 Å wide. The electrons' smearing of 0.4 eV, with which the phonons were calculated, can hide a weak charge-density wave. For the sums over the Fermi surface, the phonons and their coupling were interpolated onto a much denser mesh.", "The resistivity that is given without an axis is the inverse of the conductivity's mean over directions, the mean free path is a mean too, and the plasma energy a root mean square.", "Spin fluctuations are left out, and if they are strong here they would add to the resistivity.", "In our tests on 19 superconductors, which were without spin–orbit coupling, λ in PBEsol missed the value inferred from experiment by a factor of 1.4 on average.", "It's in PBEsol since we don't run r²SCAN's linear response with spin–orbit coupling."], "caution": "Some of these results are doubtful; see the notes after them.", "structure": {"cell": {"a": 3.328, "c": 16.447}, "sites": [["Ti", "4e", 0, 0, 0.3921], ["Ta", "4e", 0, 0, 0.202], ["In", "2a", 0, 0, 0]], "relaxed_in": "r²SCAN", "starting_structure": "a calculated one from the Alexandria database"}, "values": {"resistivity_300K_microohm_cm": 30, "resistivity_by_axis_300K_microohm_cm": {"a": 21, "c": 170}, "resistivity_rise_300K_percent_per_K": 0.36, "resistivity_77K_microohm_cm": 4.9, "resistivity_of_8nm_wire_along_best_of_three_axes_300K_microohm_cm": 27, "current_weighted_mean_free_path_300K_nm": 3.4, "drude_lifetime_300K_fs": 8.3, "electronic_thermal_conductivity_by_wiedemann_franz_300K_W_per_m_K": 24, "plasma_energy_eV": 4.4, "plasma_energy_by_axis_eV": {"a": 5.2, "c": 1.8}, "root_mean_square_fermi_speed_1e6_m_per_s": 0.37, "states_of_both_spins_at_fermi_level_per_eV_per_atom": 0.94, "electron_phonon_coupling_lambda": 0.51, "transport_electron_phonon_coupling": 0.51, "phonon_energy_below_which_half_of_the_transport_coupling_lies_meV": 15, "phonon_energy_below_which_half_of_the_resistivity_at_77K_lies_meV": 13}, "ground_state": {"method": "r²SCAN", "program": "dft", "energy_above_hull_meV_per_atom": 0, "magnetic_order": "none"}, "notes_on_the_results": {"notes": ["The values aren't for the structure given, but for the one to which it relaxes again in PBEsol without spin–orbit coupling, where its volume is 2.6% smaller.", "In μΩ cm, the resistivity is 1207 times the transport coupling, λ_tr, over the square of the plasma energy in eV, times 0.96 for how fully 300 K excites the phonons, and times 0.98 for the rest: the current favours the states that scatter least, and the bands change within kT of the Fermi level. The rise with temperature and the value at 77 K are by Ziman's formula, which at 77 K lay 10 to 80% above the full Boltzmann equation in our tests.", "The wire is a square one along a, the best of three directions at right angles, whose walls scatter every electron diffusely. Wires in other directions may differ: in our two tests on cubic metals, they gave up to 7% more in NiAl, and about twice as much in ReO₃.", "The mean free path isn't scaled to the converged plasma energy, and its convergence with the mesh for the Fermi surface wasn't checked. With an eighth of the points on the mesh for the Fermi surface, the resistivity comes out within 1%, and the wire's differs by under 1%. The full mesh's density of states is within 3% of the converged one. The phonons' own mesh wasn't refined. The phonons were calculated directly at none of the wavevectors that would double the primitive cell, so an instability there could be missed."]}, "run_times": {"this_property": ["PBEsol single point, 2 runs (5 atoms): 5 s (100 k-points) and 11 s (1,125 k-points) on 4 vCPUs (Intel Xeon).", "PBEsol relaxation (5 atoms, 512 k-points, 6 steps): 15 s on 4 vCPUs (Intel Xeon).", "PBEsol+SOC DFPT electron–phonon coupling with its ground state, Boltzmann resistivity and Eliashberg equations (5 atoms, 200 k-points, 25-point q-mesh, 5,400-point fine k- and q-mesh): 2.0 h on 60 vCPUs (Intel Xeon).", "Together these used 119 vCPU-hours."]}}